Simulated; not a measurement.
{"formula": "LaNiRh4Sn2", "space_group": "R-3m", "property": "relaxed structure and formation energy", "method": {"name": "r²SCAN", "program": "dft", "known_error": "On magnetic metals in our tests, it missed measured formation enthalpies by 0.08 eV per atom and volumes by 2% on average. Its competing phases and elements may have used any of our builds. Put on one zero, their energies agreed within 0.13 meV per atom in nine of ten, but about one magnetic run in fifty ended in another state."}, "notes": ["A learned potential took the relaxation's first steps, and DFT finished it. No distortion of lower symmetry was looked for, except any that an order of spins or orbitals brings, so the crystal may be unstable against one.", "The values with spin–orbit coupling rest on a further run, with no atom moved and the spins started along c. All the others leave it out.", "The hull is built from a list of measured and predicted phases of these elements, in the same method. Most of those were relaxed by a learned potential and then loosely by DFT, which in a few left the potential's cell as it was.", "In our tests the cohesive energies of 22 transition metals missed by 0.4 eV per atom on average, and a compound carries its elements' errors in proportion.", "The states at the Fermi level are averaged over about 0.1 eV.", "A label such as Rh1 counts that element's sites, in the structure's order.", "The formation energy is relative to double hcp La, ferromagnetic fcc Ni, fcc Rh and grey Sn.", "Our list of phases has no other structure of this formula, so none was compared.", "r²SCAN puts grey tin, the reference for Sn, about 0.1 eV per atom too far below white tin, the metal (against the real difference in Mehl et al., arXiv:2010.07168). So a metal's formation energy can be about 0.1 eV too high for each Sn atom, as our fit to measured intermetallics also finds, with a wide scatter. That changes its energy above the hull only where elemental Sn is a competing phase.", "r²SCAN can give a metal moments that are too large, or that the real one lacks, and can choose the wrong order."], "structure": {"cell": {"a": 4.396, "c": 25.546}, "sites": [["La", "3a", 0, 0, 0], ["Ni", "3b", 0, 0, 0.5], ["Rh", "6c", 0, 0, 0.1321], ["Rh", "6c", 0, 0, 0.4026], ["Sn", "6c", 0, 0, 0.2366]], "relaxed_in": "r²SCAN", "before_relaxation": {"source": "a calculated one from the Alexandria database", "space_group": "R-3m", "cell": {"a": 4.455, "c": 25.284}, "sites": [["La", "3a", 0, 0, 0], ["Ni", "3b", 0, 0, 0.5], ["Rh", "6c", 0, 0, 0.1299], ["Rh", "6c", 0, 0, 0.4], ["Sn", "6c", 0, 0, 0.2366]]}}, "values": {"formation_energy_eV_per_atom": -0.508, "energy_above_hull_meV_per_atom": 64, "cohesive_energy_eV_per_atom": 5.12, "band_gap_eV": 0.0, "states_at_fermi_level_per_eV_per_atom": 0.65, "unenhanced_sommerfeld_coefficient_mJ_per_K2_per_mol_of_atoms": 1.52, "density_g_per_cm3": 9.86, "volume_Å3_per_atom": 17.82, "magnetic_order": "antiferromagnetic", "kind_of_order_is_decided_in_this_method": true, "net_moment_μB_per_formula_unit": 0.0, "formation_energy_with_spin_orbit_eV_per_atom": -0.506, "band_gap_with_spin_orbit_eV": 0.0, "states_at_fermi_level_with_spin_orbit_per_eV_per_atom": 0.65, "dimensions_of_bonding": 3, "is_polar": false, "nearest_neighbours_Å": {"Ni–Rh": 2.49, "Rh–Sn": 2.63, "La–Rh": 3.09}, "neighbours": {"La": "8 Rh (6 at 3.09 and 2 at 3.37 Å) and 6 Sn at 3.54 Å", "Ni": "8 Rh (2 at 2.49 and 6 at 2.69 Å) [cube]", "Rh1": "4 Sn (1 at 2.67 and 3 at 2.69 Å), 3 Ni at 2.69 Å, 6 Rh (3 at 3.00 and 3 at 3.09 Å) and 1 La at 3.37 Å", "Rh2": "1 Ni at 2.49 Å, 3 Sn at 2.63 Å, 3 Rh at 3.00 Å and 3 La at 3.09 Å", "Sn": "7 Rh (3 at 2.63, 1 at 2.67 and 3 at 2.69 Å), 3 Ni at 3.10 Å and 3 La at 3.54 Å"}, "lowest_mixture_of_other_formulas": [{"formula": "LaRh3Sn2", "space_group": "P6mm", "share_of_atoms": 0.75, "formation_energy_eV_per_atom": -0.762, "structure_is_by_analogy": true}, {"formula": "Ni4Rh", "space_group": "I4/m", "share_of_atoms": 0.156, "formation_energy_eV_per_atom": -0.002, "structure_is_from": "Alexandria"}, {"formula": "Rh", "share_of_atoms": 0.094}], "energy_above_that_mixture_meV_per_atom": 64}, "run_times": {"relaxation_and_ground_state": ["The learned potential PET-OMat, first guess at the structure, which DFT may not use (8 atoms): 10 s on 4 vCPUs (AMD EPYC).", "r²SCAN single point, 4 runs (8 atoms): from 9 s (392 k-points, light settings) to 18 s (392 k-points, spin-polarised, light settings) on 4 vCPUs (AMD EPYC), summing to 54 s.", "r²SCAN single point, 6 runs (spin-polarised): from 10 s (8 atoms, 722 k-points) to 41 s (32 atoms, 100 k-points, light settings) on 16 vCPUs (AMD EPYC), summing to 2.3 min.", "r²SCAN relaxation, 2 runs (spin-polarised, 5 steps): 14 s (8 atoms, 338 k-points) and 31 s (16 atoms, 361 k-points) on 16 vCPUs (AMD EPYC).", "r²SCAN single point with band energies (16 atoms, 361 k-points, bands at 104 k-points, spin-polarised): 34 s on 16 vCPUs (AMD EPYC).", "r²SCAN single point with density of states (16 atoms, 100 k-points, 800-point k-mesh for the density of states, spin-polarised): 22 s on 16 vCPUs (AMD EPYC).", "r²SCAN+SOC single point with density of states (16 atoms, 100 k-points, 800-point k-mesh for the density of states): 83 s on 16 vCPUs (AMD EPYC).", "Together these used 90 vCPU-minutes."]}}